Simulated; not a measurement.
{"material": "amorphous SiO₂/largely crystalline HfO₂ with an oxide layer of 75% Ca and 25% Nb", "family": "dipole layers between amorphous silica and largely crystalline hafnia", "design": {"dopant": "Nb", "codopant": "Ca", "share": 75}, "added_cations_1e14_per_cm2": {"Ca": 5.44, "Nb": 1.81}, "method": "Learned potentials made this structure. NEP89 quenched the two films, and PET-MAD relaxed them, and then, with every mass set to 25 u, melted the middle of the stack at 5000 K, held it at 3200 K for 4.5 ps, cooled it to 1400 K in 9 ps and then to 100 K, and relaxed it. r²SCAN at 500 eV (PAW, Γ point, dipole correction) then relaxed it for up to 12 steps, towards 0.12 eV/Å. Atoms tagged 0 stayed where the potentials put them, and those tagged 2 moved as one body. The undoped stacks' and crystalline oxides' values were calculated beforehand in the DFT code, with the same PAW files. A threshold shift is the vacuum step of a blank, which is the same stack with a layer of HfO₂, less this stack's.", "check_against_measurements": "This method missed its check: for six elements, differences between mean shifts were 0.32 V off, where 0.25 was allowed and predicting no change gives 0.44. That supports a large change's direction, and not its size. The other quantities are unchecked. No measured shift was compared for Ca. No measured shift was compared for Nb.", "limits": "There is no silicon channel, gate metal or fixed charge, and the layer was put at the interface by hand. The potentials have no explicit long-range electrostatics. PET-MAD's energies favour large dipoles more than r²SCAN's do, so it probably exaggerates differences between layers. The slab's free faces can set its gap. The melt's height is fixed by an assumed volume for each oxide, which the added thickness mostly repeats.", "note": "This is one small glass. Its step scatters from glass to glass by 0.6 to 1.2 V, depending on the layer, so only the mean of many is a prediction. A state's shares are as the DFT code divides it among the atoms, and another division would give other shares.", "zero_of_the_shifts": "The blank only adds HfO₂ to HfO₂, which should shift nothing, yet its vacuum step lies 0.26 ± 0.05 V from that of the stack with no layer, for an unknown cause. So the zero of these shifts is unsure by about that much, and those from the blank were mostly more negative than the measured ones.", "threshold_shift_of_all_cells_V": {"mean": -0.777, "standard_error": 0.077, "cells": 128, "mean_from_the_stack_with_no_layer": -0.513}, "r2SCAN": {"vacuum_step_hafnia_less_silica_eV": -0.357, "slab_gap_eV": 4.13, "highest_filled_state_shares": {"O": 0.95, "Si": 0.0, "Hf": 0.05, "Ca": 0.0, "Nb": 0.0}, "lowest_empty_state_shares": {"O": 0.67, "Si": 0.21, "Hf": 0.01, "Ca": 0.1, "Nb": 0.01}, "threshold_shift_V": -1.287, "largest_force_left_eV_per_angstrom": 1.389, "dopants": {"Ca": {"effective_coordination_number": 4.78, "oxygen_bond_angstrom": 2.338, "share_of_its_oxygens_on_Si": 0.48, "share_of_its_oxygens_on_Hf": 0.43}, "Nb": {"effective_coordination_number": 4.67, "oxygen_bond_angstrom": 1.923, "share_of_its_oxygens_on_Si": 0.18, "share_of_its_oxygens_on_Hf": 0.45}}, "Si_O_Si_bridges": 43, "oxygens_on_one_Si": 10, "O_O_bonds": 0}, "structure_from_the_learned_potentials": {"cell_angstrom": [10.5, 10.5, 28.0], "elements": "O Si Si O O Si Si O O Si O O Si O O O O O Si O O O O O O O O O Si O O Si O O O Si Si O O O Si O O O Si O O Si O O Si Si Si O Si O O O O Si O O Si Si Si O Si Si O O O O O O Hf O Hf Hf O O O O Hf Hf O Hf O O O O O O Hf Hf O O Hf Hf O O Hf O O Hf Hf O O O O Hf Hf O O Hf O O Hf O O O O O Hf O O Hf O Hf O Hf O O O O Hf O O O Hf O O O O Hf O O Ca Ca O O Nb Ca O O Ca Ca Nb Ca O O O O O", "tags": "0111010000010110100011110101010100000000111101111010001110010101110110011122112221212211122212112211221222211112112111221212121112222212112211211111111111111111111", "positions_angstrom": [[0.079, 10.281, 7.38], [6.804, 3.093, 12.999], [6.987, 5.657, 9.955], [1.003, 3.546, 9.526], [1.404, 2.57, 7.176], [6.621, 3.671, 8.681], [5.028, 10.358, 6.744], [2.867, 2.865, 5.066], [10.083, 4.404, 7.4], [9.795, 4.608, 5.788], [2.537, 8.238, 8.148], [7.682, 4.138, 9.921], [1.362, 2.436, 5.554], [9.063, 8.916, 11.264], [4.766, 0.508, 10.713], [9.0, 10.304, 5.221], [8.006, 6.891, 9.923], [5.268, 10.115, 8.323], [1.043, 3.939, 7.976], [8.203, 4.44, 5.437], [8.654, 9.088, 8.684], [5.801, 6.128, 10.993], [1.11, 2.195, 11.824], [0.793, 9.122, 9.853], [4.459, 1.349, 6.441], [10.44, 2.067, 14.324], [0.972, 0.906, 5.164], [4.445, 8.286, 10.061], [0.024, 10.211, 5.742], [1.7, 4.669, 11.691], [4.045, 9.175, 6.211], [4.807, 2.15, 10.644], [6.815, 3.069, 7.22], [0.403, 8.743, 5.221], [2.076, 5.134, 7.581], [9.358, 0.05, 8.432], [3.682, 5.298, 7.803], [0.218, 3.483, 5.028], [10.279, 6.094, 5.338], [7.656, 1.917, 5.101], [4.348, 6.72, 10.493], [0.204, 10.378, 12.397], [7.635, 4.437, 12.72], [3.342, 2.791, 10.502], [0.621, 7.326, 5.961], [3.794, 5.656, 9.4], [6.009, 3.238, 14.435], [5.242, 9.688, 9.871], [6.706, 9.279, 10.427], [2.228, 7.192, 5.751], [10.357, 9.917, 10.923], [4.264, 2.882, 5.912], [7.805, 0.562, 5.966], [8.265, 0.832, 7.511], [9.426, 1.906, 15.576], [5.654, 2.585, 9.357], [6.208, 5.27, 8.541], [6.435, 10.212, 5.962], [4.238, 3.925, 7.169], [1.676, 6.288, 11.57], [4.31, 6.599, 7.049], [1.19, 6.669, 10.028], [3.308, 7.849, 6.759], [1.842, 3.252, 10.901], [1.13, 7.842, 8.874], [9.752, 0.621, 9.902], [7.058, 3.302, 5.649], [8.064, 8.502, 10.055], [3.283, 6.752, 11.716], [5.545, 3.432, 5.032], [0.199, 7.421, 7.546], [7.768, 1.804, 12.835], [9.564, 7.034, 19.366], [4.718, 2.514, 17.074], [4.122, 3.623, 21.447], [0.24, 3.626, 22.921], [5.723, 5.467, 18.81], [2.943, 7.048, 17.448], [5.537, 5.378, 20.964], [3.007, 5.373, 21.158], [2.682, 0.122, 22.969], [8.461, 7.191, 15.085], [6.785, 1.872, 22.547], [0.332, 5.323, 18.755], [8.259, 5.373, 21.159], [6.786, 8.871, 22.547], [1.628, 3.705, 19.209], [4.428, 0.002, 15.552], [4.372, 8.628, 17.187], [7.931, 7.121, 22.971], [5.49, 3.626, 22.919], [5.534, 1.876, 20.961], [3.091, 3.664, 17.779], [1.536, 8.87, 22.548], [9.924, 1.694, 17.14], [4.26, 5.415, 17.43], [1.536, 5.372, 22.549], [4.123, 7.123, 21.448], [7.08, 1.594, 17.231], [9.73, 5.734, 17.108], [1.536, 1.872, 22.547], [0.24, 0.126, 22.92], [1.729, 0.15, 15.389], [9.373, 3.623, 21.447], [9.372, 7.124, 21.447], [0.24, 7.127, 22.923], [0.285, 1.877, 20.963], [8.504, 3.238, 15.568], [9.848, 0.152, 19.232], [8.252, 7.02, 17.05], [5.647, 8.855, 18.802], [3.008, 8.872, 21.159], [1.548, 6.99, 18.904], [6.694, 3.428, 16.407], [7.932, 0.122, 22.97], [2.127, 1.772, 17.723], [8.409, 0.063, 17.567], [5.052, 7.538, 14.6], [2.681, 7.12, 22.971], [3.008, 1.874, 21.158], [6.371, 9.871, 13.937], [8.258, 8.873, 21.159], [2.959, 0.092, 16.995], [2.682, 3.622, 22.972], [8.687, 0.446, 15.483], [9.372, 0.124, 21.446], [6.703, 3.725, 18.541], [5.74, 1.811, 18.798], [4.369, 0.194, 19.03], [4.121, 0.124, 21.446], [5.49, 0.127, 22.92], [0.287, 5.377, 20.964], [8.258, 1.874, 21.157], [5.489, 7.126, 22.922], [0.271, 8.65, 18.894], [0.286, 8.876, 20.963], [6.856, 7.146, 18.675], [6.828, 5.469, 16.562], [6.787, 5.372, 22.548], [5.537, 8.876, 20.964], [4.361, 7.19, 19.349], [4.329, 3.591, 19.386], [7.932, 3.622, 22.971], [0.394, 2.098, 18.89], [1.007, 6.903, 12.872], [5.486, 2.724, 11.996], [2.826, 8.193, 13.742], [6.8, 5.99, 14.239], [9.453, 8.77, 17.379], [1.773, 5.112, 17.114], [5.655, 9.07, 15.423], [0.329, 6.296, 15.183], [2.885, 2.32, 14.016], [2.968, 10.336, 12.986], [8.501, 10.188, 13.421], [9.575, 3.033, 12.397], [1.71, 1.03, 13.671], [4.787, 1.147, 13.698], [6.972, 10.471, 19.072], [2.139, 7.454, 15.712], [1.9, 9.28, 17.957], [6.938, 9.035, 16.881], [9.629, 3.608, 19.293]]}, "structure_after_r2SCAN": {"cell_angstrom": [10.5, 10.5, 28.0], "elements": "O Si Si O O Si Si O O Si O O Si O O O O O Si O O O O O O O O O Si O O Si O O O Si Si O O O Si O O O Si O O Si O O Si Si Si O Si O O O O Si O O Si Si Si O Si Si O O O O O O Hf O Hf Hf O O O O Hf Hf O Hf O O O O O O Hf Hf O O Hf Hf O O Hf O O Hf Hf O O O O Hf Hf O O Hf O O Hf O O O O O Hf O O Hf O Hf O Hf O O O O Hf O O O Hf O O O O Hf O O Ca Ca O O Nb Ca O O Ca Ca Nb Ca O O O O O", "tags": "0111010000010110100011110101010100000000111101111010001110010101110110011122112221212211122212112211221222211112112111221212121112222212112211211111111111111111111", "positions_angstrom": [[0.079, 10.281, 7.38], [6.587, 2.813, 12.781], [6.906, 5.548, 9.948], [0.875, 3.545, 9.518], [1.404, 2.57, 7.176], [6.503, 3.579, 8.682], [5.028, 10.358, 6.744], [2.867, 2.865, 5.066], [10.083, 4.404, 7.4], [9.795, 4.608, 5.788], [2.537, 8.238, 8.148], [7.634, 4.041, 9.84], [1.362, 2.436, 5.554], [9.083, 8.698, 11.14], [4.667, 0.341, 10.658], [9.0, 10.304, 5.221], [7.878, 6.809, 9.781], [5.268, 10.115, 8.323], [1.043, 3.939, 7.976], [8.203, 4.44, 5.437], [8.662, 9.063, 8.608], [5.748, 6.009, 11.037], [0.978, 2.31, 11.863], [0.808, 9.096, 9.84], [4.459, 1.349, 6.441], [10.087, 1.875, 14.061], [0.972, 0.906, 5.164], [4.573, 8.152, 9.908], [0.024, 10.211, 5.742], [2.011, 4.637, 11.529], [4.045, 9.175, 6.211], [4.622, 1.959, 10.545], [6.815, 3.069, 7.22], [0.403, 8.743, 5.221], [2.076, 5.134, 7.581], [9.358, 0.05, 8.432], [3.682, 5.298, 7.803], [0.218, 3.483, 5.028], [10.279, 6.094, 5.338], [7.656, 1.917, 5.101], [4.32, 6.672, 10.49], [0.028, 10.284, 12.373], [7.47, 4.116, 12.488], [3.138, 2.511, 10.272], [0.621, 7.326, 5.961], [3.744, 5.61, 9.405], [5.785, 3.078, 14.201], [5.267, 9.6, 9.837], [6.757, 9.262, 10.38], [2.228, 7.192, 5.751], [10.307, 9.791, 10.909], [4.264, 2.882, 5.912], [7.805, 0.562, 5.966], [8.265, 0.832, 7.511], [9.058, 1.584, 15.26], [5.559, 2.46, 9.32], [6.066, 5.17, 8.572], [6.435, 10.212, 5.962], [4.238, 3.925, 7.169], [1.669, 6.212, 11.448], [4.31, 6.599, 7.049], [1.142, 6.588, 9.922], [3.308, 7.849, 6.759], [1.786, 3.206, 10.837], [1.133, 7.815, 8.855], [9.701, 0.565, 9.931], [7.058, 3.302, 5.649], [8.045, 8.408, 9.933], [3.184, 6.885, 11.613], [5.545, 3.432, 5.032], [0.199, 7.421, 7.546], [7.439, 1.472, 12.57], [9.105, 6.587, 18.848], [4.469, 2.02, 16.59], [3.647, 3.17, 20.974], [-0.235, 3.172, 22.449], [5.284, 5.095, 18.382], [2.583, 6.586, 17.055], [5.062, 4.924, 20.491], [2.532, 4.919, 20.686], [2.207, -0.332, 22.497], [7.182, 7.421, 14.714], [6.31, 1.418, 22.075], [-0.169, 4.888, 18.185], [7.784, 4.92, 20.686], [6.311, 8.418, 22.075], [1.21, 3.336, 18.581], [4.001, -0.642, 15.146], [4.09, 8.098, 16.748], [7.456, 6.668, 22.498], [5.016, 3.172, 22.446], [5.06, 1.422, 20.489], [2.709, 3.15, 17.153], [1.062, 8.417, 22.076], [9.644, 1.275, 16.75], [3.885, 4.928, 16.937], [1.061, 4.918, 22.077], [3.648, 6.67, 20.976], [6.855, 1.304, 16.987], [9.353, 5.568, 16.428], [1.061, 1.419, 22.074], [-0.235, -0.328, 22.448], [1.381, -0.311, 15.034], [8.898, 3.169, 20.974], [8.897, 6.671, 20.975], [-0.235, 6.674, 22.451], [-0.19, 1.423, 20.491], [8.203, 2.945, 15.324], [9.452, -0.303, 18.803], [7.772, 6.773, 16.633], [5.293, 8.472, 18.383], [2.534, 8.418, 20.686], [1.096, 6.476, 18.435], [6.422, 3.106, 16.169], [7.457, -0.332, 22.497], [1.836, 1.231, 17.401], [8.032, -0.314, 17.227], [4.573, 7.126, 14.142], [2.206, 6.666, 22.499], [2.533, 1.421, 20.685], [5.921, 9.617, 13.568], [7.783, 8.42, 20.686], [2.711, -0.446, 16.711], [2.207, 3.168, 22.5], [8.273, 0.163, 15.12], [8.897, -0.33, 20.973], [6.276, 3.358, 18.263], [5.358, 1.412, 18.408], [3.968, -0.257, 18.533], [3.646, -0.33, 20.974], [5.015, -0.326, 22.447], [-0.188, 4.924, 20.492], [7.783, 1.42, 20.685], [5.014, 6.673, 22.45], [-0.124, 8.184, 18.43], [-0.188, 8.423, 20.49], [6.46, 6.754, 18.292], [6.476, 5.123, 16.259], [6.312, 4.918, 22.076], [5.062, 8.422, 20.492], [3.923, 6.731, 18.887], [3.832, 3.077, 18.871], [7.457, 3.168, 22.499], [0.081, 1.672, 18.474], [0.808, 6.739, 12.654], [5.168, 2.607, 11.907], [2.324, 8.42, 13.649], [6.158, 5.555, 13.888], [9.107, 8.417, 16.886], [1.378, 4.67, 16.528], [5.419, 8.526, 14.971], [0.397, 5.613, 14.76], [2.458, 2.238, 14.608], [2.752, 10.667, 12.736], [8.084, 9.705, 13.192], [9.276, 2.568, 11.927], [1.431, 1.03, 13.694], [4.486, 1.107, 13.925], [6.568, 10.109, 18.767], [1.812, 7.113, 15.366], [1.595, 8.77, 17.621], [6.512, 8.794, 16.664], [9.224, 3.176, 18.802]]}, "run_times": ["melt and quench of 2 cells with the learned potential PET-MAD, 64 runs (163 atoms): 3,437 to 7,328 s each on 4 vCPUs (AMD EPYC).", "r²SCAN relaxation, 128 runs (163 atoms): 124 to 927 s each on 16 vCPUs (AMD EPYC, Intel Xeon).", "HSE06 single point, 4 runs (163 atoms): 582 to 1,084 s each on 16 vCPUs (AMD EPYC, Intel Xeon)."]}